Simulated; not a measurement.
{"material": "amorphous Ge₃₈Sb₁₉S₄₃", "nominal_atomic_percent": {"Ge": 38.0, "S": 43.0, "Sb": 19.0}, "how_its_cells_were_made": "A learned potential (a NEP) cooled 6 melts of about 100 atoms (starting temperature 1200 K) at 0.7 K/ps, under 0.3 GPa, and another, PET-MAD, annealed them. VASP, in r²SCAN+rVV10 without spin, then relaxed each glass's atoms and volume at 0 K. The melts were cooled under a load, which was chosen to bring six trial glasses near their measured densities. So fast a quench leaves more disorder than a real glass has, and the composition may really crystallise or unmix.", "cell": "Number 2 of 6. One cell's values scatter about the glass's.", "atoms_in_the_cell": {"Ge": 39, "S": 44, "Sb": 20}, "structure": {"method": "A learned potential's quench, last relaxed in r²SCAN+rVV10 by our DFT code.", "cubic_cell_side_angstrom": 13.74, "positions_angstrom": {"Ge": [[12.64, 6.38, 5.2], [6.63, 8.6, 9.42], [10.87, 13.74, 9.18], [9.28, 0.94, 13.09], [6.2, 10.66, 3.26], [4.33, 7.68, 8.81], [12.88, 9.87, 4.88], [4.79, 10.92, 7.57], [1.06, 5.48, 8.82], [3.54, 6.52, 12.29], [8.76, 11.64, 8.02], [13.17, 4.77, 7.06], [8.93, 0.99, 10.58], [6.81, 2.74, 2.8], [3.36, 1.09, 12.67], [1.56, 3.77, 0.84], [10.62, 3.6, 1.57], [12.07, 12.74, 7.1], [11.3, 3.25, 7.92], [5.55, 13.44, 10.07], [9.5, 6.81, 2.12], [12.23, 2.27, 4.53], [8.13, 13.63, 2.76], [2.04, 4.51, 12.29], [2.27, 2.53, 7.27], [0.93, 0.68, 8.42], [3.84, 8.12, 0.44], [10.66, 7.48, 4.16], [11.88, 9.38, 8.69], [9.9, 10.59, 11.57], [11.5, 13.56, 13.24], [7.57, 8.04, 1.12], [9.62, 6.04, 8.2], [3.91, 3.82, 4.37], [13.07, 2.66, 1.12], [0.55, 11.57, 10.3], [13.47, 11.75, 1.93], [5.69, 3.74, 11.84], [11.81, 12.22, 11.12]], "S": [[12.53, 1.69, 9.19], [6.18, 3.46, 5.02], [13.68, 1.45, 2.95], [0.32, 11.56, 4.14], [5.88, 0.37, 3.24], [10.95, 5.96, 0.62], [9.4, 3.15, 13.39], [11.41, 0.09, 5.28], [8.0, 12.83, 6.15], [5.53, 0.32, 12.16], [8.21, 5.22, 3.09], [13.1, 5.45, 3.18], [1.42, 13.74, 10.46], [0.57, 12.55, 7.22], [8.95, 8.27, 5.35], [11.36, 10.59, 6.49], [13.31, 1.14, 13.14], [9.39, 4.91, 6.28], [0.31, 8.13, 5.66], [3.5, 9.16, 7.25], [3.06, 8.32, 10.7], [7.48, 10.24, 1.33], [10.19, 4.39, 9.66], [5.29, 5.91, 11.03], [11.53, 7.19, 7.91], [5.34, 1.39, 8.67], [9.05, 1.84, 3.28], [6.94, 10.04, 7.6], [3.2, 1.62, 5.34], [11.6, 9.28, 3.19], [5.55, 8.59, 4.05], [3.39, 2.99, 11.21], [9.86, 9.18, 9.77], [7.73, 12.75, 10.0], [7.76, 13.49, 0.55], [3.28, 5.56, 5.86], [7.5, 6.63, 8.59], [10.55, 9.26, 13.29], [4.31, 12.17, 5.85], [7.47, 7.71, 12.65], [0.44, 3.09, 5.89], [11.38, 12.58, 1.55], [4.34, 11.59, 9.68], [5.0, 4.52, 0.22]], "Sb": [[1.63, 11.27, 12.8], [3.52, 11.18, 2.47], [3.67, 4.99, 8.19], [5.59, 0.68, 5.78], [13.53, 7.03, 12.03], [13.57, 4.35, 10.91], [4.36, 10.66, 13.5], [9.35, 1.6, 6.89], [7.48, 6.23, 5.3], [1.9, 8.5, 2.19], [3.92, 2.53, 1.24], [13.65, 9.48, 0.46], [0.81, 8.09, 9.54], [10.61, 7.15, 12.05], [5.43, 6.91, 2.24], [7.57, 2.75, 9.06], [1.8, 13.29, 1.13], [7.19, 10.01, 11.81], [8.72, 11.44, 4.18], [1.77, 5.6, 2.78]]}}, "density": {"method": "The volume that VASP's r²SCAN+rVV10 gave after the learned potential's quench.", "known_error": "It was about 4% under the measured density in 32 chalcogenide glasses and films.", "g_per_cm3": 4.27}, "thermal_conductivity": {"method": "Calculated by the harmonic theory of Allen and Feldman, in r²SCAN+rVV10 without spin, by our plane-wave PAW DFT code. That relaxed the cell's atoms again at its volume, to 0.003 eV/Å, and found its force constants by perturbation theory, at 300 eV and Γ. They were interpolated to 4×4×4 wavevectors. The long-ranged forces of the Born charges are left out in this cell, where the filled and empty levels at that k-point, which may be a defect's, lie within 0.5 eV, and the levels there are smeared by 0.05 eV. A mode's diffusivity sums its couplings to the others by the heat flux, and we gave that sum's delta function a Gaussian's standard deviation of 0.49 meV, which is four spacings of the lower half of the modes. The modes have Bose–Einstein statistics, and the structure is frozen at every temperature. Anharmonicity, the long free paths of sound waves, any electrons' heat and a film's interfaces are left out.", "known_error": "It usually reads low, and it failed its check on changes. For about 35 chalcogenide glasses and films at room temperature, it gave a median of about 0.75 of the measured value, and 0.6 to 1.15 for eight in ten. Most bulk selenides read about 0.7, as did Ge₂Sb₂Te₅, the best-measured film, while one laboratory's films and two Te-rich glasses mostly read high. It followed the changes among bulk Ge–Ga–Se glasses, but among like tellurides it did worse than assuming none. Other temperatures are unchecked, and many such glasses soften or crystallise below 600 K.", "at_300_k_w_per_m_k": 0.227, "along_x_y_and_z_at_300_k_w_per_m_k": [0.214, 0.246, 0.222], "by_temperature_w_per_m_k": {"100 K": 0.196, "150 K": 0.213, "200 K": 0.221, "250 K": 0.225, "300 K": 0.227, "400 K": 0.23, "500 K": 0.231, "600 K": 0.231}}, "run_times": ["r²SCAN+rVV10 relaxation, perturbation theory and Allen–Feldman sums in our DFT code (103 atoms): 730 s on 16 vCPUs (AMD EPYC)."]}